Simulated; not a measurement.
{"formula": "Sr2YPt4Ge3", "space_group": "P-4m2", "property": "plasma frequency and Fermi velocity", "method": {"name": "r²SCAN", "program": "The DFT code and BoltzTraP2 26.3.1", "known_error": "In our tests on 28 metals, its plasma frequencies missed the measured ones by 13% in the median and were mostly too high, most of all in the magnets Fe and FeSn, at 1.7 and 2.6 times the measured."}, "notes": ["BoltzTraP2 interpolated the bands from 252 irreducible k-points. The sums over the Fermi surface are at 300 K, without spin–orbit coupling. The plasma frequency is Drude's, unscreened. All electrons are taken to have one mean free path λ, which isn't calculated. Correlations that make electrons heavier are left out."], "values": {"plasma_frequency_eV": 3.63, "rms_fermi_velocity_1e5_m_per_s": 5.17, "resistivity_times_mean_free_path_1e-16_ohm_m2": 19.8, "lowest_plasma_frequency_eV": 2.89, "highest_plasma_frequency_eV": 3.95, "resistivity_times_mean_free_path_along_best_axis_1e-16_ohm_m2": 16.4, "resistivity_times_mean_free_path_along_worst_axis_1e-16_ohm_m2": 34.1}, "structure": {"cell": {"a": 4.384, "c": 10.962}, "sites": [["Sr", "2g", 0, 0.5, 0.2693], ["Y", "1a", 0, 0, 0], ["Pt", "1c", 0.5, 0.5, 0.5], ["Pt", "1d", 0, 0, 0.5], ["Pt", "2g", 0, 0.5, 0.843], ["Ge", "1b", 0.5, 0.5, 0], ["Ge", "2g", 0, 0.5, 0.6177]], "relaxed_in": "r²SCAN", "starting_structure": "a calculated one from the Alexandria database"}, "ground_state": {"method": "r²SCAN", "program": "dft", "energy_above_hull_meV_per_atom": 109, "magnetic_order": "none"}, "notes_on_the_results": {"notes": ["The plasma frequency is 3.95 eV in the ab plane and 2.89 along c, with a root mean square of 3.63. On their own k-mesh, these sums have 0.40 states per eV and atom at the Fermi level.", "The resistivity times λ is 16.4 × 10⁻¹⁶ Ω m² in the ab plane and 34.1 along c, with a harmonic mean of 19.8."]}, "run_times": {"this_property": ["r²SCAN single point with band energies (10 atoms, 256 k-points, bands at 50 k-points): 31 s on 4 vCPUs (AMD EPYC).", "r²SCAN single point with band energies, 4 runs (10 atoms, 256 k-points): from 14 s (bands at 105 k-points) to 34 s (bands at 320 k-points) on 16 vCPUs (AMD EPYC), summing to 85 s.", "BoltzTraP2, band interpolation and Boltzmann transport, 3 runs (10 atoms, 7 bands): from 3 s (50 irreducible k-points) to 3 s (252 irreducible k-points) on 4 vCPUs (AMD EPYC), summing to 9 s.", "Together these used 25 vCPU-minutes."]}}